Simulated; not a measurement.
{"formula": "CoNi12Ga3", "space_group": "P4/mmm", "property": "electric field gradients and quadrupole couplings", "method": {"name": "r²SCAN", "program": "dft", "known_error": "In our tests on 74 crystals, none a known magnet or with a U, 83 quadrupole couplings lay typically 10% from the measured ones, but small ones can be far off, and in four salts with nearly degenerate d orbitals Fe's Mössbauer splittings were mostly 1.6 to 3 times too large."}, "notes": ["The gradients are those of the magnetic state, whose order, uneven filling of the orbitals or slight distortion can give a site a gradient or an asymmetry that the structure's symmetry forbids. An NQR line leaves out the hyperfine field of that order, which would split it.", "The remaining notes are on the crystal's structure and ground state.", "r²SCAN puts the magnetic metals Cr, Fe and Co too low in energy beside many of their compounds, so one that has been made can seem unstable, most of all where that element is among its competing phases.", "r²SCAN can give a metal moments that are too large, or that the real one lacks, and can choose the wrong order."], "caution": "Some of these results are doubtful; see the notes after them.", "structure": {"cell": {"a": 3.523, "c": 14.133}, "sites": [["Co", "1a", 0, 0, 0], ["Ni", "1c", 0.5, 0.5, 0], ["Ni", "1d", 0.5, 0.5, 0.5], ["Ni", "2h", 0.5, 0.5, 0.248], ["Ni", "4i", 0, 0.5, 0.1214], ["Ni", "4i", 0, 0.5, 0.374], ["Ga", "1b", 0, 0, 0.5], ["Ga", "2g", 0, 0, 0.2492]], "relaxed_in": "r²SCAN", "starting_structure": "a calculated one from the Alexandria database"}, "values": {"sites": null}, "ground_state": {"method": "r²SCAN", "program": "dft", "energy_above_hull_meV_per_atom": 3, "magnetic_order": "ferromagnetic"}, "notes_on_the_results": {"notes": ["The gradients are for atoms at rest. Vzz is the tensor's principal value of largest size, in 10²¹ V/m², and η its asymmetry. C_Q is the size of eQVzz/h, for ⁶⁹Ga, which has spin 3/2 and Q = +171 mb (Stone, IAEA, INDC(NDS)-0833, 2021). A site's number counts its element's sites in the structure's order. None is given as a value, since a gradient at Ga didn't settle.", "The gradient at Ga1 didn't settle, since its Vzz of about −0.06 changes by 0.04 on a coarser mesh of k-points.", "At Ga2, Vzz = +0.018 along c and η = 0, so ⁶⁹Ga has C_Q = 0.073 MHz and its NQR line at 0.037 MHz. A coarser mesh of k-points changes it by 142%.", "By Löwdin's projections, Ga2's p orbital along the axis of Vzz holds 0.91 electrons, and the two across it 0.88 each on average. These counts move charge from anions to cations, so they compare only between sites with like neighbours, and to about 0.03 electron. In our tests an imbalance of under 0.2 electron followed the gradient poorly.", "Vzz at other sites: Co −3.50, Ni1 −1.61, Ni2 −1.66, Ni3 −1.54, Ni4 −0.52, Ni5 −1.83.", "At another element's site that isn't called unsure, a coarser mesh of k-points may change the gradient by up to a quarter, or by 0.04 × 10²¹ V/m² where it is small."]}, "run_times": {"this_property": ["r²SCAN single point with electric field gradients, 2 runs (16 atoms, spin-polarised): 61 s (512 k-points) and 91 s (1,014 k-points) on 16 vCPUs.", "r²SCAN single point (16 atoms, 1,176 k-points, spin-polarised): 75 s on 16 vCPUs (AMD EPYC).", "Together these used 61 vCPU-minutes."]}}